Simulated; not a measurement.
{"subject": "Segregation of Sn to the Σ11 (113)[1-10] symmetric tilt boundary of Ir (fcc)", "series": ["Guests at the Σ11 (113)[1-10] symmetric tilt boundary of Ir (fcc), in which the guest changes", "Sn at the grain boundaries of Ir (fcc), in which the boundary changes", "Sn at the Σ11 (113)[1-10] symmetric tilt boundary of fcc metals, in which the host changes"], "method": "Plane-wave PAW r²SCAN, at a cutoff of 570 eV, with no spin–orbit coupling, zero-point energy or entropy. The periodic cell has 154 sites and one guest for every 0.86 nm² of the boundary, 9.0 Å from its images. Its size is fixed, and its second boundary, whose atoms are held, is 12.9 Å away. The learned potential PET-MAD proposed forms at the boundary from 19 starts. r²SCAN relaxed 4 of those forms, mostly the likeliest to be lowest. The perfect crystal, in a cell of 108 sites, was searched likewise. The starts had the guest both on sites and in holes, and an atom that it replaces goes to the perfect crystal. A guest beside a vacancy wasn't tried, and a large one may lie lower there. Relaxations ran to 0.015 eV/Å, looser than the program's default, on 4 k-points with a Gaussian smearing of 0.25 eV. Each energy is a single point on 28 k-points, at a smearing of 0.15 eV, with a search for lower electronic states, extrapolated to no smearing. In those the program solves a few k-points and interpolates to the rest, which isn't its default, and the search's trials take a coarser mesh. The other cells' meshes are about as dense. The other methods are such single points on r²SCAN's lowest structures, scaled to their own volume of Ir: PBEsol (330 eV, lengths × 0.9959) and RPBE (330 eV, lengths × 1.011). Neighbours are an element's atoms up to 1.25 times as far as its nearest. A segregation energy is a form's energy less that of the guest's lowest form in the perfect crystal, so a negative one means that the boundary binds it. Whether the guest would dissolve or precipitate isn't tested.", "known_errors": "In our tests on 14 cases in metals, twice the area moved the lowest segregation energy by 0.04 eV on average (6% of the mean size, and at most 0.20 eV), and the change in the work of separation by 0.05 eV on average (5% of the mean size, and at most 0.39 eV). Harder searches on other potentials found a form over 0.05 eV lower, in the bulk or at the boundary, in none of 40 random cases, and on the faces in 1 of 40.", "lab_check": "This sort missed its lab check, of segregation energies in metals. Differences between guests' enthalpies in one metal were off by 0.43 eV, or 139% of their measured size. The median of three of our higher-energy boundaries stood for a polycrystal. Ours is the lowest site's energy at 0 K, while a measurement is made hot, and averages over many sites.", "clean_boundary": {"method": "r²SCAN", "crystal": "fcc", "sigma": 11, "disorientation_deg": 50.48, "energy_J_m2": 0.605, "excess_volume_A": 0.13, "work_of_separation_J_m2": 5.66, "roomiest_hole_radius_A": 2.08, "roomiest_hole_radius_in_the_bulk_A": 1.92, "repeat_in_coincidence_cells": 1, "found_by": "A search of 2,755 trials on interatomic potentials, ranked by the learned PET-MAD, varied the grains' slide, the boundary's number of atoms and its repeat, at the crystal's composition. r²SCAN relaxed the lowest candidates, and this is the lowest of those that ended soundly, or the simplest that ties with it."}, "in_the_perfect_crystal": [{"form": "in place of Ir", "r²SCAN": {"site_without_the_guest": {"neighbours": "12 Ir at a mean 2.72 Å", "Voronoi_volume_A3": 14.2}, "guest_to_neighbours_A": {"Ir": [2.76, 2.76, 2.76, 2.76, 2.76, 2.76, 2.76, 2.76, 2.76, 2.76, 2.76, 2.76]}, "guest_Voronoi_volume_A3": 14.9, "largest_move_of_the_host_A": 0.04, "guest_Bader_charge_e": 1.2}}], "at_the_boundary": [{"form": "in place of Ir, 1.3 Å from the plane", "such_places_per_nm2": 16.32, "r²SCAN": {"site_without_the_guest": {"neighbours": "11 Ir at a mean 2.70 Å", "Voronoi_volume_A3": 14.6}, "guest_to_neighbours_A": {"Ir": [2.59, 2.73, 2.73, 2.75, 2.77, 2.77, 2.77, 2.77, 2.81, 2.81, 2.82]}, "guest_Voronoi_volume_A3": 15.5, "largest_move_of_the_host_A": 0.07, "guest_Bader_charge_e": 1.16, "segregation_energy_eV": -0.45}}, {"form": "in place of Ir, on the plane (the roomiest site)", "such_places_per_nm2": 8.16, "r²SCAN": {"site_without_the_guest": {"neighbours": "12 Ir at a mean 2.75 Å", "Voronoi_volume_A3": 15.0}, "guest_to_neighbours_A": {"Ir": [2.76, 2.76, 2.78, 2.78, 2.78, 2.78, 2.78, 2.78, 2.86, 2.86, 2.86, 2.87]}, "guest_Voronoi_volume_A3": 15.8, "largest_move_of_the_host_A": 0.06, "guest_Bader_charge_e": 1.15, "segregation_energy_eV": -0.4}}, {"form": "in place of Ir, 2.3 Å from the plane", "such_places_per_nm2": 16.32, "r²SCAN": {"site_without_the_guest": {"neighbours": "12 Ir at a mean 2.72 Å", "Voronoi_volume_A3": 14.3}, "guest_to_neighbours_A": {"Ir": [2.71, 2.72, 2.72, 2.76, 2.76, 2.78, 2.79, 2.8, 2.8, 2.8, 2.81, 2.81]}, "guest_Voronoi_volume_A3": 15.0, "largest_move_of_the_host_A": 0.08, "guest_Bader_charge_e": 1.19, "segregation_energy_eV": 0.0}}, {"form": "in place of Ir, 3.6 Å from the plane (the tightest site)", "such_places_per_nm2": 16.32, "r²SCAN": {"site_without_the_guest": {"neighbours": "12 Ir at a mean 2.71 Å", "Voronoi_volume_A3": 14.1}, "guest_to_neighbours_A": {"Ir": [2.73, 2.73, 2.74, 2.75, 2.75, 2.76, 2.76, 2.77, 2.77, 2.78, 2.78, 2.79]}, "guest_Voronoi_volume_A3": 14.9, "largest_move_of_the_host_A": 0.06, "guest_Bader_charge_e": 1.2, "segregation_energy_eV": 0.05}}], "lowest_form": {"segregation_energy_eV": {"r²SCAN": -0.45, "PBEsol": -0.48, "RPBE": -0.43}, "agreement": "The methods agree on the sign. In r²SCAN, PBEsol and RPBE the boundary binds the guest. They span 0.05 eV, or 10% of the largest."}, "cohesion": {"method": "The cell is parted at the weakest cut that was found for the clean boundary (others may be as weak) by 13 Å of vacuum, with a dipole correction, and relaxed. The change in the work of separation is the guest's energy on the faces less that in its lowest form at the boundary (Rice and Wang's measure), so a positive one strengthens it and a negative one embrittles it. This is ideal brittle parting, with no plasticity, and it matters only as far as the guest gathers there. r²SCAN relaxed 5 of the potential's forms on the faces.", "lab_check": "This sort passed its lab check, of the sign of a guest's effect on cohesion in metals. Most of those measurements are loose, and the size of the change is unchecked.", "with_the_guest_in_its_lowest_form_on_or_just_under_either_face": {"form": "added, 1.4 Å beyond the outermost plane of a face", "r²SCAN": {"guest_to_neighbours_A": {"Ir": [2.78, 2.78, 2.79, 2.8, 2.83]}, "largest_move_of_the_host_A": 0.08, "guest_Bader_charge_e": 0.64, "change_in_work_function_eV": -0.21, "segregation_energy_eV": -3.06}, "change_in_work_of_separation_eV_per_guest": {"r²SCAN": -2.62, "PBEsol": -2.7, "RPBE": -2.49}, "at_this_coverage": {"r²SCAN": {"J_m2": -0.49, "percent_of_the_clean_work": -8.6}}, "agreement": "The methods agree on the sign. In r²SCAN, PBEsol and RPBE it lowers the work of separation of the boundary. They span 0.21 eV, or 8% of the largest."}, "with_the_guest_left_where_that_cut_finds_it": {"form": "in place of Ir, 0.4 Å beyond the outermost plane of a face", "r²SCAN": {"site_without_the_guest": {"neighbours": "7 Ir at a mean 2.64 Å"}, "guest_off_that_site_A": 0.44, "guest_to_neighbours_A": {"Ir": [2.8, 2.8, 2.83, 2.88, 2.88, 2.93, 2.94]}, "largest_move_of_the_host_A": 0.09, "guest_Bader_charge_e": 0.71, "change_in_work_function_eV": -0.2, "segregation_energy_eV": -2.65}, "change_in_work_of_separation_eV_per_guest": {"r²SCAN": -2.21, "PBEsol": -2.36, "RPBE": -2.12}, "at_this_coverage": {"r²SCAN": {"J_m2": -0.41, "percent_of_the_clean_work": -7.3}}, "agreement": "The methods agree on the sign. In r²SCAN, PBEsol and RPBE it lowers the work of this parting, which isn't the easiest. They span 0.24 eV, or 10% of the largest."}}, "structure": {"about": "The lowest form at the boundary, relaxed in r²SCAN, in Å, from the guest outwards. The boundary is normal to z.", "cell": [[9.516, -4.509, 0.0], [0.0, 9.017, 0.0], [0.0, 0.0, 25.764]], "atoms": "Sn 0.00 0.00 0.00; Ir 0.00 0.00 2.59; Ir -1.39 2.06 -1.12; Ir 1.39 2.06 -1.13; Ir 0.00 -2.51 -1.12; Ir -1.38 -0.44 -2.36; Ir 1.38 -0.44 -2.36; Ir 2.77 -0.03 -0.05; Ir -2.77 -0.03 -0.05; Ir -1.40 -2.08 1.26; Ir 1.41 -2.08 1.26; Ir 0.00 2.52 1.27; Ir -2.71 -0.02 2.54; Ir 2.72 -0.02 2.53; Ir 0.00 1.62 -3.45; Ir 2.71 -2.47 -1.11; Ir -2.71 -2.47 -1.11; Ir -2.71 2.45 1.24; Ir 2.72 2.45 1.24; Ir -1.36 2.03 3.59; Ir 1.36 2.03 3.59; Ir 0.00 -2.48 3.58; Ir 0.00 4.06 -2.32; Ir 4.08 2.03 -1.11; Ir -4.08 2.03 -1.11; Ir -2.72 1.62 -3.46; Ir 2.72 1.62 -3.46; Ir -1.37 4.50 -0.05; Ir 0.00 -0.84 -4.63; Ir 1.36 -2.88 -3.46; Ir -1.36 -2.89 -3.46; Ir -4.08 -0.43 -2.33; Ir 4.09 -0.43 -2.33; Ir 1.37 -4.52 -0.05; Ir -4.08 -2.05 1.24; Ir 4.09 -2.05 1.24; Ir -1.37 -0.44 4.82; Ir 1.37 -0.44 4.82; Ir -2.72 -2.48 3.60; Ir 2.72 -2.48 3.60; Ir -1.36 4.49 2.54; Ir 1.37 -4.52 2.54; Ir -2.72 4.09 -2.33; Ir -2.73 -0.84 -4.65; Ir 2.73 -0.84 -4.65; Ir -4.08 2.02 3.58; Ir 4.08 2.02 3.59; Ir -4.06 4.50 -0.05; Ir -1.36 1.21 -5.78; Ir 1.36 1.21 -5.78; Ir 1.36 3.67 -4.63; Ir -1.36 3.67 -4.63; Ir 4.06 -4.52 -0.05; Ir 4.08 -2.89 -3.46; Ir 2.72 -4.93 -2.33; Ir 0.00 1.62 5.94; Ir 0.00 4.07 4.81; Ir -4.08 -0.43 4.80; Ir 4.08 -0.43 4.80; Ir -4.07 4.49 2.53; Ir 4.08 -4.53 2.53; Ir 0.00 -3.30 -5.78; Ir -2.72 1.62 5.94; Ir 2.72 1.62 5.94; Ir -1.36 -2.89 5.94; Ir 1.36 -2.89 5.94; Ir -2.72 4.07 4.80; Ir 0.00 -0.84 7.11; Ir -4.08 1.21 -5.79; Ir 4.08 1.21 -5.79; Ir -4.08 3.67 -4.64; Ir 2.72 -3.30 -5.79; Ir 1.36 -1.25 -6.96; Ir -1.36 -1.25 -6.96; Ir 2.72 -4.94 4.81; Ir 2.72 -0.84 7.11; Ir -2.72 -0.84 7.11; Ir 0.00 3.26 -6.95; Ir 4.08 -2.88 5.94; Ir -1.36 3.67 7.11; Ir 1.36 3.67 7.11; Ir 0.00 0.80 -8.09; Ir -4.07 6.13 -3.46; Ir -2.72 3.26 -6.95; Ir 4.07 -1.25 -6.95; Ir -4.08 -1.25 -6.95; Ir 4.07 -5.35 -4.64; Ir -1.36 1.21 8.26; Ir 1.36 1.21 8.26; Ir 2.72 0.80 -8.09; Ir -2.72 0.80 -8.09; Ir -2.72 5.72 -5.79; Ir 0.00 -3.30 8.26; Ir -4.08 3.67 7.11; Ir 1.36 -3.71 -8.09; Ir -1.36 -3.71 -8.09; Ir -4.08 1.21 8.26; Ir 4.08 1.21 8.26; Ir 2.72 -3.30 8.26; Ir 2.72 -5.76 -6.95; Ir 0.00 -1.66 -9.30; Ir -4.08 6.13 5.94; Ir -1.36 -1.26 9.43; Ir 1.36 -1.26 9.43; Ir 4.08 -5.35 7.11; Ir 4.08 -3.71 -8.09; Ir -1.36 2.85 -9.30; Ir 1.36 2.85 -9.30; Ir -2.72 -1.66 -9.30; Ir 2.72 -1.66 -9.31; Ir 0.00 3.25 9.43; Ir -2.72 3.25 9.43; Ir -4.08 -1.26 9.43; Ir 4.08 -1.26 9.43; Ir -2.72 5.72 8.26; Ir -1.36 0.38 -10.35; Ir 1.36 0.39 -10.35; Ir -4.08 5.31 -8.09; Ir -4.08 2.85 -9.30; Ir 0.00 0.80 10.57; Ir -2.72 0.80 10.57; Ir 2.72 0.80 10.57; Ir 4.08 0.39 -10.35; Ir -4.08 0.38 -10.35; Ir 0.00 -4.12 -10.35; Ir -1.36 -3.71 10.57; Ir 1.36 -3.71 10.57; Ir 2.72 -5.76 9.43; Ir 2.72 -4.12 -10.35; Ir -2.72 4.89 -10.35; Ir 4.08 -6.16 -9.30; Ir 0.00 2.41 -11.64; Ir 0.00 -1.66 11.78; Ir -1.36 -2.09 -11.64; Ir 1.36 -2.09 -11.64; Ir 4.08 -3.71 10.57; Ir -1.36 2.85 11.78; Ir 1.36 2.85 11.78; Ir 2.72 2.41 -11.64; Ir -2.72 2.41 -11.64; Ir -2.72 -1.66 11.78; Ir 2.72 -1.66 11.78; Ir -4.08 5.31 10.57; Ir 4.08 -2.09 -11.64; Ir -4.08 -2.09 -11.64; Ir -4.08 2.85 11.78; Ir -1.36 0.38 12.83; Ir 1.36 0.39 12.83; Ir 4.08 0.39 12.83; Ir -4.08 0.38 12.83; Ir 0.00 -4.12 12.83; Ir 2.72 -4.12 12.83; Ir 4.08 -6.17 11.78; Ir -2.72 4.89 12.83"}, "run_times": ["relaxations with the learned potential PET-MAD, which propose the guest's sites, 3 runs (108 to 154 atoms): 91 to 209 s each on 16 vCPUs (AMD EPYC).", "r²SCAN relaxation, 4 runs (108 to 109 atoms): 135 to 629 s each on 8 vCPUs (AMD EPYC, Intel Xeon).", "r²SCAN single point, with a search for lower electronic states, in the DFT code (108 atoms): 302 s on 16 vCPUs (AMD EPYC).", "r²SCAN single point, with a search for lower electronic states, in the DFT code, 6 runs (108 to 155 atoms): 38 to 127 s each on one H200.", "PBEsol stresses of the perfect crystal, for its lattice, in the DFT code (1 atoms): 5 s on 16 vCPUs (AMD EPYC).", "PBEsol single point, with a search for lower electronic states, in the DFT code, 2 runs (108 atoms): 139 to 190 s each on 8 vCPUs (AMD EPYC).", "RPBE stresses of the perfect crystal, for its lattice, in the DFT code (1 atoms): 5 s on 16 vCPUs (AMD EPYC).", "RPBE single point, with a search for lower electronic states, in the DFT code, 2 runs (108 atoms): 145 to 203 s each on 8 vCPUs (AMD EPYC).", "r²SCAN relaxation, 2 runs (154 atoms): 15 to 24 s each on one H100.", "r²SCAN relaxation, 8 runs (154 to 155 atoms): 12 to 28 s each on one H200.", "r²SCAN single point, with a search for lower electronic states, in the DFT code, 3 runs (154 atoms): 69 to 135 s each on one H100.", "PBEsol single point, with a search for lower electronic states, in the DFT code, 2 runs (154 atoms): 652 to 914 s each on 16 vCPUs (AMD EPYC).", "RPBE single point, with a search for lower electronic states, in the DFT code, 2 runs (154 atoms): 594 to 777 s each on 16 vCPUs (AMD EPYC).", "r²SCAN relaxation, 3 runs (154 to 155 atoms): 464 to 1,103 s each on 16 vCPUs (AMD EPYC, Intel Xeon).", "PBEsol single point, with a search for lower electronic states, in the DFT code, 3 runs (154 to 155 atoms): 31 to 40 s each on one H200.", "RPBE single point, with a search for lower electronic states, in the DFT code (155 atoms): 33 s on one H100.", "RPBE single point, with a search for lower electronic states, in the DFT code, 2 runs (154 atoms): 34 to 35 s each on one H200."]}